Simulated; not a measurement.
{"series": "recombinative desorption, as the cover of the other sites changes (reaction: H* + H* → H₂(g); crystal: Si; face: (001)-2×1; a guest atom: with one Sb atom as the first atom's partner in its dimer; at neighbouring atoms of two dimers in one row (Si–H and Si–H))", "what_changes": "the cover of the other sites", "about": "These values are gathered from the members' own records, and the series may have further members that aren't given here. A pair of members is compared in the methods that have both. The methods disagree on it if two put it in opposite orders, each by more than any stated margin, and it's otherwise too close to tell if one is within that margin. Signs are counted likewise. A percentage is null where the mean size is within the margin. Agreement between methods doesn't show that they're right.", "quantities": [{"quantity": "the barrier from the lowest earlier minimum on the surface to the saddle, in eV", "methods_and_checks": ["Plane-wave PAW DFT on slabs in the DFT code, with no zero-point terms. A learned potential proposed the structures, r²SCAN+rVV10 converged them, and any other method is a single point on those. This sort of step missed our check against measurements. Against 6 measured barriers to the desorption of H₂ from Si, Ge and diamond, and of HCl and HBr from Ge, with zero-point terms added and the lowest of our mechanisms for each, r²SCAN+rVV10 was off by 0.33 eV on average (15% of their mean size), and too high in 4. On the same structures the error was 0.34 eV (15%) in HSE06-D3(BJ), 0.43 eV (19%) in rev-vdW-DF2, 0.49 eV (21%) in RPBE. Of 8 differences over 0.3 eV between those cases, r²SCAN+rVV10 had the right sign in 8, and was off by 0.63 eV (39%) on average. Most of the references rest on desorption peaks with an assumed prefactor, and are uncertain by about 15%. The largest misses, on diamond, are each for one mechanism. RPBE has no dispersion term, so can put a state that dispersion binds, as it does a large adsorbed molecule, far too high. The methods' agreement is therefore also counted without it."], "members": [{"member": "H", "r²SCAN+rVV10": 2.35, "HSE06-D3(BJ)": 2.32, "rev-vdW-DF2": 2.1, "RPBE": 2.14, "ωB97M-V": 2.86}, {"member": "none", "note": "Its own record lists a doubt. In one of its states a bare dimer is flat, and the methods disagree on what that costs.", "r²SCAN+rVV10": 2.28, "HSE06-D3(BJ)": 2.25, "rev-vdW-DF2": 2.02, "RPBE": 2.07}], "agreement": {"margin": 0.03, "all methods but RPBE": {"on_each_member's_sign": {"agree": 2, "disagree": 0}, "on_each_pair's_order": {"agree": 1, "disagree": 0}}, "all methods": {"on_each_member's_sign": {"agree": 2, "disagree": 0}, "on_each_pair's_order": {"agree": 1, "disagree": 0}}, "HSE06-D3(BJ) against r²SCAN+rVV10": {"on_each_member's_sign": {"agree": 2, "disagree": 0}, "on_each_pair's_order": {"agree": 1, "disagree": 0}, "mean_difference": -0.03, "mean_absolute_difference_as_percent_of_the_mean_size": 1.3, "mean_absolute_difference_in_changes_between_members_as_percent_of_their_mean_size": 0.0}, "rev-vdW-DF2 against r²SCAN+rVV10": {"on_each_member's_sign": {"agree": 2, "disagree": 0}, "on_each_pair's_order": {"agree": 1, "disagree": 0}, "mean_difference": -0.255, "mean_absolute_difference_as_percent_of_the_mean_size": 11.0, "mean_absolute_difference_in_changes_between_members_as_percent_of_their_mean_size": 14.3}, "RPBE against r²SCAN+rVV10": {"on_each_member's_sign": {"agree": 2, "disagree": 0}, "on_each_pair's_order": {"agree": 1, "disagree": 0}, "mean_difference": -0.21, "mean_absolute_difference_as_percent_of_the_mean_size": 9.1, "mean_absolute_difference_in_changes_between_members_as_percent_of_their_mean_size": 0.0}}}, {"quantity": "the largest rise on the whole way from the reactants to the products, any desorption included, in eV", "methods_and_checks": ["Plane-wave PAW DFT on slabs in the DFT code, with no zero-point terms. A learned potential proposed the structures, r²SCAN+rVV10 converged them, and any other method is a single point on those. This sort of step missed our check against measurements. Against 6 measured barriers to the desorption of H₂ from Si, Ge and diamond, and of HCl and HBr from Ge, with zero-point terms added and the lowest of our mechanisms for each, r²SCAN+rVV10 was off by 0.33 eV on average (15% of their mean size), and too high in 4. On the same structures the error was 0.34 eV (15%) in HSE06-D3(BJ), 0.43 eV (19%) in rev-vdW-DF2, 0.49 eV (21%) in RPBE. Of 8 differences over 0.3 eV between those cases, r²SCAN+rVV10 had the right sign in 8, and was off by 0.63 eV (39%) on average. Most of the references rest on desorption peaks with an assumed prefactor, and are uncertain by about 15%. The largest misses, on diamond, are each for one mechanism. RPBE has no dispersion term, so can put a state that dispersion binds, as it does a large adsorbed molecule, far too high. The methods' agreement is therefore also counted without it."], "members": [{"member": "H", "r²SCAN+rVV10": 2.35, "HSE06-D3(BJ)": 2.34, "rev-vdW-DF2": 2.25, "RPBE": 2.14, "ωB97M-V": 2.86}, {"member": "none", "note": "Its own record lists a doubt. In one of its states a bare dimer is flat, and the methods disagree on what that costs.", "r²SCAN+rVV10": 2.28, "HSE06-D3(BJ)": 2.25, "rev-vdW-DF2": 2.02, "RPBE": 2.07}], "agreement": {"margin": 0.03, "all methods but RPBE": {"on_each_member's_sign": {"agree": 2, "disagree": 0}, "on_each_pair's_order": {"agree": 1, "disagree": 0}}, "all methods": {"on_each_member's_sign": {"agree": 2, "disagree": 0}, "on_each_pair's_order": {"agree": 1, "disagree": 0}}, "HSE06-D3(BJ) against r²SCAN+rVV10": {"on_each_member's_sign": {"agree": 2, "disagree": 0}, "on_each_pair's_order": {"agree": 1, "disagree": 0}, "mean_difference": -0.02, "mean_absolute_difference_as_percent_of_the_mean_size": 0.9, "mean_absolute_difference_in_changes_between_members_as_percent_of_their_mean_size": 28.6}, "rev-vdW-DF2 against r²SCAN+rVV10": {"on_each_member's_sign": {"agree": 2, "disagree": 0}, "on_each_pair's_order": {"agree": 1, "disagree": 0}, "mean_difference": -0.18, "mean_absolute_difference_as_percent_of_the_mean_size": 7.8, "mean_absolute_difference_in_changes_between_members_as_percent_of_their_mean_size": 228.6}, "RPBE against r²SCAN+rVV10": {"on_each_member's_sign": {"agree": 2, "disagree": 0}, "on_each_pair's_order": {"agree": 1, "disagree": 0}, "mean_difference": -0.21, "mean_absolute_difference_as_percent_of_the_mean_size": 9.1, "mean_absolute_difference_in_changes_between_members_as_percent_of_their_mean_size": 0.0}}}, {"quantity": "the reaction energy, in eV", "methods_and_checks": ["Plane-wave PAW DFT on slabs in the DFT code, with no zero-point terms. A learned potential proposed the structures, r²SCAN+rVV10 converged them, and any other method is a single point on those. This sort of step missed our check against measurements. Against 6 measured barriers to the desorption of H₂ from Si, Ge and diamond, and of HCl and HBr from Ge, with zero-point terms added and the lowest of our mechanisms for each, r²SCAN+rVV10 was off by 0.33 eV on average (15% of their mean size), and too high in 4. On the same structures the error was 0.34 eV (15%) in HSE06-D3(BJ), 0.43 eV (19%) in rev-vdW-DF2, 0.49 eV (21%) in RPBE. Of 8 differences over 0.3 eV between those cases, r²SCAN+rVV10 had the right sign in 8, and was off by 0.63 eV (39%) on average. Most of the references rest on desorption peaks with an assumed prefactor, and are uncertain by about 15%. The largest misses, on diamond, are each for one mechanism. RPBE has no dispersion term, so can put a state that dispersion binds, as it does a large adsorbed molecule, far too high. The methods' agreement is therefore also counted without it."], "members": [{"member": "H", "r²SCAN+rVV10": 2.32, "HSE06-D3(BJ)": 2.34, "rev-vdW-DF2": 2.25, "RPBE": 2.1, "ωB97M-V": 2.73}, {"member": "none", "note": "Its own record lists a doubt. In one of its states a bare dimer is flat, and the methods disagree on what that costs.", "r²SCAN+rVV10": 2.14, "HSE06-D3(BJ)": 2.11, "rev-vdW-DF2": 1.86, "RPBE": 1.72}], "agreement": {"margin": 0.03, "all methods but RPBE": {"on_each_member's_sign": {"agree": 2, "disagree": 0}, "on_each_pair's_order": {"agree": 1, "disagree": 0}}, "all methods": {"on_each_member's_sign": {"agree": 2, "disagree": 0}, "on_each_pair's_order": {"agree": 1, "disagree": 0}}, "HSE06-D3(BJ) against r²SCAN+rVV10": {"on_each_member's_sign": {"agree": 2, "disagree": 0}, "on_each_pair's_order": {"agree": 1, "disagree": 0}, "mean_difference": -0.005, "mean_absolute_difference_as_percent_of_the_mean_size": 1.1, "mean_absolute_difference_in_changes_between_members_as_percent_of_their_mean_size": 27.8}, "rev-vdW-DF2 against r²SCAN+rVV10": {"on_each_member's_sign": {"agree": 2, "disagree": 0}, "on_each_pair's_order": {"agree": 1, "disagree": 0}, "mean_difference": -0.175, "mean_absolute_difference_as_percent_of_the_mean_size": 7.8, "mean_absolute_difference_in_changes_between_members_as_percent_of_their_mean_size": 116.7}, "RPBE against r²SCAN+rVV10": {"on_each_member's_sign": {"agree": 2, "disagree": 0}, "on_each_pair's_order": {"agree": 1, "disagree": 0}, "mean_difference": -0.32, "mean_absolute_difference_as_percent_of_the_mean_size": 14.3, "mean_absolute_difference_in_changes_between_members_as_percent_of_their_mean_size": 111.1}}}]}